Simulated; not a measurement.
{"formula": "Rb2PbCr2O8", "space_group": "R-3m", "property": "surface energy and band edges", "of": {"face": "(1 1 -2 0)", "termination": "2 O, with Rb2PbCr2O4 at 1.36 Å beneath it as cut"}, "method": {"name": "r²SCAN on a slab, with HSE06 for the band edges that are marked so", "program": "dft", "known_error": "In our tests on ten faces, ionisation energies were on average 0.4 eV off in HSE06 and 0.8 in r²SCAN, and up to 1.1 and 1.7 too low (MgO), and seven faces' affinities 0.3 and 0.4 eV off on average, and up to 0.9 and 1.2; the surface energy is untested."}, "notes": ["The band edges are the crystal's own, and leave out the face's states in the gap.", "The cut parts a slightly buckled plane of atoms, and a face that ends in the whole plane can have very different values.", "The cut breaks 16.6 Rb–O (2.97 to 3.06 Å) and 5.5 Pb–O (2.61 Å) bonds per nm², for the two new faces together.", "The slab is bare and stoichiometric. A learned potential (PET-OMat) chose its cut and starting positions, from which r²SCAN relaxed it, with its middle held. A reconstruction may have been missed.", "The remaining notes are on the crystal's structure and ground state.", "In a chromate or an alkali metal's vanadate, the gap in r²SCAN can be too wide, as four were by 15 to 23% in our tests.", "With spin–orbit coupling a gap in r²SCAN is usually too narrow, so it needn't be nearer the real one than the gap without."], "caution": "Some of these results are doubtful; see the notes after them.", "structure": {"cell": {"a": 5.766, "c": 21.778}, "sites": [["Rb", "6c", 0, 0, 0.1979], ["Pb", "3a", 0, 0, 0], ["Cr", "6c", 0, 0, 0.3969], ["O", "6c", 0, 0, 0.3228], ["O", "18h", 0.1566, 0.8434, 0.5786]], "relaxed_in": "r²SCAN", "starting_structure": "a calculated one from the Materials Cloud three-dimensional crystals database, as copied in the data set Massive Atomic Diversity", "slab": {"atoms": 78, "thickness_A": 17.3, "surface_cell": {"a": 7.99, "b": 9.85, "gamma": 67.2}}}, "values": {"surface_energy_J_per_m2": null, "ionisation_energy_eV": 7.07, "electron_affinity_eV": 4.42, "ionisation_energy_hse06_eV": 7.68, "electron_affinity_hse06_eV": 4.04, "gap_at_face_eV": 2.36, "filled_surface_states_above_valence_top_eV": 0.3, "tensile_surface_stress_averaged_over_directions_N_per_m": -0.1, "outer_atoms_move_out_from_slab_middle_A": {"O": 0.06}}, "ground_state": {"method": "r²SCAN", "program": "dft", "energy_above_hull_meV_per_atom": 0, "magnetic_order": "none"}, "notes_on_the_results": {"notes": ["Relaxed in a learned potential, the crystal would itself distort in this face's cell. That may have lowered the surface energy by up to 0.03 J/m², so it isn't given as a value. The slab's free planes may have distorted too, so its other values are less sure.", "The values leave out spin–orbit coupling, which takes the crystal's gap from 2.66 to 2.48 eV, and can move both band edges."]}, "run_times": {"this_property": ["The learned potential PET-OMat, first guess at the structure, which DFT may not use (13 atoms): 9 s on 4 vCPUs (AMD EPYC).", "The learned potential PET-OMat, screening and relaxations of candidate slabs, 3 runs (at most 128 atoms): from 2.3 min (1 face) to 8.1 min (13 faces) on 16 vCPUs, summing to 13 min.", "r²SCAN relaxation in a fixed cell, 8 runs (cell with vacuum): from 10 s (26 atoms, 9 k-points, 4 steps) to 93 s (78 atoms, 6 k-points, 8 steps) on 16 vCPUs (Intel Xeon), summing to 5.9 min.", "r²SCAN single point, 8 runs: from 8 s (13 atoms, 4×4×4 k-mesh) to 44 s (39 atoms, 6 k-points, cell with vacuum) on 4 vCPUs (Intel Xeon), summing to 3.3 min.", "r²SCAN single point, 7 runs (cell with vacuum): from 18 s (52 atoms, 4 k-points) to 73 s (78 atoms, 9 k-points) on 16 vCPUs (Intel Xeon), summing to 4.4 min.", "r²SCAN single point with band energies, 4 runs (cell with vacuum): from 21 s (39 atoms, 16 k-points, bands at 12 k-points) to 82 s (78 atoms, 9 k-points, bands at 17 k-points) on 16 vCPUs (Intel Xeon), summing to 4.0 min.", "r²SCAN single point with band energies, 2 runs (13 atoms, bands at 1 k-point): 7 s (49 k-points) and 8 s (50 k-points) on 4 vCPUs (Intel Xeon).", "HSE06 single point with band energies (13 atoms, 50 k-points, bands at 2 k-points): 39 s on 16 vCPUs (Intel Xeon).", "HSE06 single point, 4 runs (cell with vacuum): from 24 s (26 atoms, 9 k-points) to 2.6 min (39 atoms, 6 k-points) on 16 vCPUs, summing to 7.3 min.", "Together these used 9.6 vCPU-hours.", "These runs were for 4 cuts of its faces together."]}}